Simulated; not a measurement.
{"formula": "Zr2TiN2", "space_group": "C2/m", "property": "band gap", "method": {"name": "HSE06, without phonons or spin–orbit coupling", "program": "dft", "known_error": "In our tests HSE06 closed several narrow gaps, of up to 0.3 eV, and an optical one of 0.75 eV. A zero can also be false where the real crystal has a lower symmetry."}, "notes": ["The calculation keeps the crystal's symmetry, so it could miss a gap that needs orbitals or charges to order, or atoms to pair."], "structure": {"cell": {"a": 10.166, "b": 4.685, "c": 6.212, "beta": 114.15}, "sites": [["Zr", "4i", 0.0176, 0, 0.2626], ["Zr", "4i", 0.3267, 0, 0.8972], ["Ti", "4i", 0.3529, 0, 0.3955], ["N", "4i", 0.172, 0, 0.0894], ["N", "4i", 0.4938, 0, 0.7423]], "relaxed_in": "r²SCAN", "starting_structure": "a calculated one from the Alexandria database"}, "values": {"band_gap_eV": 0.0}, "ground_state": {"method": "r²SCAN", "program": "dft", "energy_above_hull_meV_per_atom": 9, "band_gap_eV": 0.0, "magnetic_order": "none"}, "run_times": {"this_property": ["HSE06 single point with band energies (10 atoms, 135 k-points, bands at 10 k-points): 3.2 min on 16 vCPUs (AMD EPYC).", "HSE06 single point (10 atoms, 135 k-points): 38 s on 16 vCPUs (AMD EPYC).", "Together these used 61 vCPU-minutes."]}}